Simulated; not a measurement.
{"formula": "SrSiP2", "space_group": "C2/c", "property": "electric field gradients and quadrupole couplings", "method": {"name": "r²SCAN", "program": "dft", "known_error": "In our tests on 74 crystals, 83 quadrupole couplings of various elements lay typically 10% from the measured ones, and within 25% four times in five, though small ones can be far off."}, "notes": ["The gradients are for atoms at rest. Vzz is the tensor's principal value of largest size. A coupling is the size of eQVzz/h, for the isotope's tabulated quadrupole moment Q (Stone, IAEA, INDC(NDS)-0833, 2021). A site's number counts its element's sites in the structure's order.", "The remaining notes are on the crystal's structure and ground state.", "The gap in r²SCAN is typically 20 to 30% too narrow, by our tests."], "caution": "Some of these results are doubtful; see the notes after them.", "values": {"sites": {"Sr1": {"Vzz_1e21_V_per_m2": -1.9, "asymmetry": 0.46, "Vzz_axis": "at 40° to its shortest bond (to P)", "isotope": "87Sr", "quadrupole_coupling_size_MHz": 14.0, "highest_NQR_line_MHz": 2.3}, "Sr2": {"Vzz_1e21_V_per_m2": -1.2, "asymmetry": 0.2, "Vzz_axis": "at 42° to its shortest bond (to P)", "isotope": "87Sr", "quadrupole_coupling_size_MHz": 8.82, "highest_NQR_line_MHz": 1.47}, "Si1": {"Vzz_1e21_V_per_m2": -0.76, "asymmetry": 0.74}, "Si2": {"Vzz_1e21_V_per_m2": -0.67, "asymmetry": 0.98}, "P1": {"Vzz_1e21_V_per_m2": -6.36, "asymmetry": 0.7}, "P2": {"Vzz_1e21_V_per_m2": -5.17, "asymmetry": 0.85}, "P3": {"Vzz_1e21_V_per_m2": -6.56, "asymmetry": 0.8}, "P4": {"Vzz_1e21_V_per_m2": 6.25, "asymmetry": 0.9}, "P5": {"Vzz_1e21_V_per_m2": -5.71, "asymmetry": 0.81}}}, "structure": {"cell": {"a": 10.334, "b": 10.321, "c": 14.067, "beta": 100.64}, "sites": [["Sr", "8f", 0.027, 0.1792, 0.391], ["Sr", "8f", 0.2078, 0.4475, 0.115], ["Si", "8f", 0.1026, 0.1885, 0.6613], ["Si", "8f", 0.1451, 0.4365, 0.838], ["P", "4e", 0, 0.4273, 0.25], ["P", "4e", 0, 0.9421, 0.25], ["P", "8f", 0.0382, 0.3209, 0.9361], ["P", "8f", 0.1993, 0.0564, 0.5664], ["P", "8f", 0.2425, 0.1908, 0.2477]], "relaxed_in": "r²SCAN", "starting_structure": "a calculated one from the Alexandria database"}, "ground_state": {"method": "r²SCAN", "program": "dft", "energy_above_hull_meV_per_atom": 0, "magnetic_order": "none"}, "notes_on_the_results": {"notes": ["Where the asymmetry is near 1, Vzz's sign and axis say little."]}, "run_times": {"this_property": ["r²SCAN single point with electric field gradients (32 atoms, 50 k-points): 17 s on 16 vCPUs (AMD EPYC)."]}}